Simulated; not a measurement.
{"formula": "BeH2", "space_group": "Ibam", "property": "relaxed structure and ground state", "method": {"name": "OFR2", "program": "VASP 6.6.1", "in_general": "The crystal is relaxed with density functional theory in VASP, a plane-wave PAW code, using OFR2, a meta-GGA functional that takes the density's Laplacian in place of the orbitals' kinetic energy, with spin. DFT starts from a learned potential's guess (PET-MAD or PET-OMat) where that lies near the starting structure, and from the starting structure too where the guess goes far. A few collinear magnetic orders are tried wherever a moment survives, and the relaxation keeps the starting symmetry unless such an order lowers it. All this is at 0 K, for perfectly ordered crystals, without zero-point energy, spin–orbit coupling, a Hubbard U or long-range dispersion forces. VASP gives the energies, forces and stresses, and our own optimiser moves the atoms and the cell, with the stress corrected for the finite cutoff. In our tests 14 of 17 magnets with up to four atoms gave a result, for 4 to 38 core-hours each, and most larger ones hadn't after three hours on 16 CPUs. Its stress missed its energy's slope by enough to move the volumes of elemental H, Mn and Fe by 4 to 5%, and its forces on Zr were noisy by up to 0.08 eV/Å. Two elements that it doesn't take here converged in it to energies that seem too low by over 0.1 eV per atom, and a compound could do the same.", "caveats": ["In our tests this functional took one or more elements, which it isn't run on, to energies that seem too low by over 0.1 eV per atom. A compound could do the same."]}, "structure": {"cell": {"a": 4.07, "b": 8.904, "c": 7.62}, "sites": [["Be", "4a", 0, 0, 0.25], ["Be", "8j", 0.1201, 0.1683, 0], ["H", "8j", 0.2314, 0.8147, 0], ["H", "16k", 0.2311, 0.0891, 0.1527]], "relaxed_in": "OFR2", "starting_structure": "a measured one from the Crystallography Open Database", "before_relaxation": {"space_group": "Ibam", "cell": {"a": 4.16, "b": 9.082, "c": 7.707}, "sites": [["Be", "4a", 0, 0, 0.25], ["Be", "8j", 0.1253, 0.1699, 0], ["H", "8j", 0.2177, 0.8055, 0], ["H", "16k", 0.1949, 0.0895, 0.1515]]}}, "values": {"volume_Å3_per_atom": 7.67, "density_g_per_cm3": 0.8, "formation_energy_eV_per_atom": -0.081, "band_gap_eV": 5.51, "least_direct_gap_eV": 5.51, "magnetic_order": "none"}, "measured": ["Measured at an unlisted temperature: a = 4.160 Å, b = 9.082 Å and c = 7.707 Å (Smith et al., Solid State Communications 67, 491, 1988; COD 1540992). The relaxed volume is 5.2% smaller. In the measured cell, the relaxed fractional coordinates put every atom but H within 0.03 Å of its measured place, and every H within 0.16 Å. A measured place of H is often rough, above all where it was found with X-rays, which hardly see H and put it too near the atom that it is bonded to."], "notes_on_the_results": {"notes": ["Relaxed BeH₂: space group Ibam, 18 atoms in the primitive cell, 7.67 Å³ per atom, 0.80 g/cm³", "Neighbours: Be1 has 4 H at 1.44 Å [BeH₄ tetrahedron, angles 98 to 118°]. Be2 has 4 H (2 at 1.43 and 2 at 1.44 Å) [BeH₄ tetrahedron]. H1 has 2 Be at 1.44 Å (121° apart). H2 has 2 Be at 1.43 and 1.44 Å (119° apart). The shortest Be–Be distance is 2.47 Å.", "Formation energy: −0.081 eV per atom, from hcp Be (space group P6_3/mmc) and H₂ molecules.", "Magnetism: no moments survive from a start with parallel spins.", "Band gap (OFR2): 5.51 eV, direct, at the zone-boundary point k = (0, 1, 0). Here k is in the reciprocal axes of the conventional cell."]}, "run_times": {"this_calculation": ["VASP, OFR2 single point, 2 runs (18 atoms): 80 s (45 k-points, spin-polarised, light settings) and 1.9 min (144 k-points) on 4 vCPUs.", "The learned potential PET-OMat, finite-difference Hessian to precondition DFT's relaxation (18 atoms): 10 s on 4 vCPUs (AMD EPYC).", "VASP, OFR2 relaxation (18 atoms, 45 k-points, 4 steps): 3.6 min on 4 vCPUs (AMD EPYC).", "VASP, OFR2 single point with band energies (18 atoms, 81 k-points, bands at 102 k-points): 3.2 min on 4 vCPUs (AMD EPYC).", "Together these used 41 vCPU-minutes."]}}